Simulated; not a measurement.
{"formula": "LaAgGa2Al4", "space_group": "P4/mmm", "property": "electron–phonon coupling and superconductivity", "method": {"name": "Harmonic phonons and their coupling to the electrons by linear response in r²SCAN, without spin–orbit coupling, and then the isotropic Eliashberg equations, with an assumed μ* of 0.13, the conventional value (arXiv:cond-mat/9604124), which we take at the phonons' root mean square energy", "program": "dft", "known_error": "In our tests on 39 superconductors it gave 0.3 to 5.5 times the measured transition temperature, and typically 1.3 times, on 20 its λ was typically 1.5 times the value inferred from experiment, and a few metals that hardly superconduct, or don't, got transitions of up to 12 K."}, "notes": ["The mesh of phonons stands for a supercell 12 Å wide. The electrons' smearing of 0.4 eV, with which the phonons were calculated, can hide a weak charge-density wave. For the sums over the Fermi surface, the phonons and their coupling were interpolated onto a much denser mesh.", "A transition temperature of zero means that none was found down to 0.1 K.", "Our own script gets the gap at 0 K, which is Δ and not 2Δ, from the isotropic transition by Mitrović's fit, the coherence length from that gap, and the penetration depth from λ and the plasma energy, as means over directions for a crystal without defects."], "caution": "Some of these results are doubtful; see the notes after them.", "values": {"electron_phonon_coupling_lambda": 0.38, "lambda_by_the_element_that_moves": {"La": 0.08, "Ag": 0.06, "Ga": 0.11, "Al": 0.13}, "three_lowest_branches_share_of_lambda_percent": 27, "most_strongly_coupled_share_of_the_zone_that_gives_half_of_lambda_percent": 28, "superconducting_temperature_K": 0.16, "superconducting_temperature_at_other_mu_star_K": {"0.10": 0.41, "0.16": 0}, "superconducting_temperature_anisotropic_K": 0.18, "superconducting_temperature_by_mcmillans_formula_K": 0.19, "superconducting_temperature_by_allen_and_dynes_formula_K": 0.19, "superconducting_gap_meV": 0.024, "london_penetration_depth_nm": 61, "coherence_length_nm": 4100, "sommerfeld_coefficient_with_phonon_enhancement_mJ_per_K2_per_mol_of_formula_units": 7.0, "states_of_both_spins_at_fermi_level_per_eV_per_atom": 0.27, "plasma_energy_eV": 3.8, "root_mean_square_fermi_speed_1e6_m_per_s": 0.64, "coupling_weighted_logarithmic_mean_phonon_energy_meV": 14, "coupling_weighted_root_mean_square_phonon_energy_meV": 20, "lambda_times_mean_square_phonon_energy_meV2": 150, "phonon_energy_below_which_half_of_lambda_lies_meV": 12, "highest_phonon_energy_meV": 41}, "structure": {"cell": {"a": 4.412, "c": 8.058}, "sites": [["La", "1a", 0, 0, 0], ["Ag", "1b", 0, 0, 0.5], ["Ga", "2h", 0.5, 0.5, 0.1513], ["Al", "4i", 0, 0.5, 0.3248]], "relaxed_in": "r²SCAN", "starting_structure": "a guess, made by putting other elements into another crystal's structure, and relaxing or resizing it with learned potentials"}, "ground_state": {"method": "r²SCAN", "program": "dft", "energy_above_hull_meV_per_atom": 0, "magnetic_order": "none"}, "notes_on_the_results": {"notes": ["The density of states is averaged over much less than 0.1 eV, and a mean over that range differs from it.", "The anisotropic transition temperature is from equations that let the gap vary over the Fermi surface, and follow the density of states away from the Fermi level. At a quarter of that temperature, the middle 90% of the states at the Fermi level have gaps of 0.021 to 0.030 meV, a spread of 35% of their mean. With a transition under 1 K, that spread is unsure, and isn't among the values.", "With an eighth of the points on the mesh for the Fermi surface, λ comes out within 1%, and the transition within 0.1 K. The full mesh's density of states is within 3% of the converged one. The phonons' own mesh wasn't refined. At q = (0, 0, 0.5), q = (0.5, 0, 0.5) and q = (0.5, 0.5, 0.5) in the reciprocal axes of the cell that is given, where a distortion would double the primitive cell, the phonons are merely interpolated, so an instability there could be missed."]}, "run_times": {"this_property": ["r²SCAN single point, 2 runs (8 atoms): 4 s (75 k-points) and 8 s (576 k-points) on 4 vCPUs (AMD EPYC).", "r²SCAN relaxation (8 atoms, 294 k-points, 4 steps): 11 s on 4 vCPUs (AMD EPYC).", "r²SCAN DFPT electron–phonon coupling with its ground state, Boltzmann resistivity and Eliashberg equations (8 atoms, 216 k-points, 8-point q-mesh, 4,096-point fine k- and q-mesh): 56 min on 16 vCPUs (Intel Xeon).", "Together these used 15 vCPU-hours."]}}